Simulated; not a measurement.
{"formula": "AgBi3Se5", "space_group": "C2/m", "property": "electric field gradients and quadrupole couplings", "method": {"name": "r²SCAN+rVV10", "program": "dft", "known_error": "In our tests on 74 crystals, 83 quadrupole couplings of various elements lay typically 10% from the measured ones, and within 25% four times in five, though small ones can be far off."}, "notes": ["The gradients are for atoms at rest. Vzz is the tensor's principal value of largest size. A coupling is the size of eQVzz/h, for the isotope's tabulated quadrupole moment Q (Stone, IAEA, INDC(NDS)-0833, 2021, and for Bi arXiv:2503.19488). A site's number counts its element's sites in the structure's order. The gradients are calculated with harder PAW data than usual, which can change the gradients at elements other than Bi by about a tenth.", "Spin–orbit coupling is left out, which can move the gradients at and beside Bi. In our tests it moved some heavy elements' by next to nothing, and Bi's in Bi₂Se₃ by over half.", "The remaining notes are on the crystal's structure and ground state.", "The ground state's band edges weren't searched for again with spin–orbit coupling, so its gap with that may be too wide. The ground state's two gaps alone don't show whether spin–orbit coupling has inverted the bands.", "r²SCAN+rVV10 puts Cu's and Ag's filled d levels too high, so such a compound's gap is typically 0.6 to 1.1 eV too narrow, and can close.", "With spin–orbit coupling a gap in r²SCAN+rVV10 is usually too narrow, unless the bands are inverted, so it needn't be nearer the real one than the gap without."], "values": {"sites": {"Ag1": {"Vzz_1e21_V_per_m2": -6.76, "asymmetry": 0.16}, "Ag2": {"Vzz_1e21_V_per_m2": -10.3, "asymmetry": 0.01}, "Bi1": {"Vzz_1e21_V_per_m2": -9.7, "asymmetry": 0.03, "Vzz_axis": "towards a neighbouring Se", "isotope": "209Bi", "quadrupole_coupling_size_MHz": 99.0, "highest_NQR_line_MHz": 16.5}, "Bi2": {"Vzz_1e21_V_per_m2": -2.71, "asymmetry": 0.39, "Vzz_axis": "at 36° to its shortest bond (to Se)", "isotope": "209Bi", "quadrupole_coupling_size_MHz": 27.6, "highest_NQR_line_MHz": 4.55}, "Bi3": {"Vzz_1e21_V_per_m2": -27.2, "asymmetry": 0.04, "Vzz_axis": "towards a neighbouring Se", "isotope": "209Bi", "quadrupole_coupling_size_MHz": 278, "highest_NQR_line_MHz": 46.3}, "Se1": {"Vzz_1e21_V_per_m2": 13.8, "asymmetry": 0.16}, "Se2": {"Vzz_1e21_V_per_m2": -6.35, "asymmetry": 0.13}, "Se3": {"Vzz_1e21_V_per_m2": 1.42, "asymmetry": 0.67}, "Se4": {"Vzz_1e21_V_per_m2": 13.7, "asymmetry": 0.03}, "Se5": {"Vzz_1e21_V_per_m2": -11.9, "asymmetry": 0.24}}}, "structure": {"cell": {"a": 13.796, "b": 4.157, "c": 17.242, "beta": 94.49}, "sites": [["Ag", "2a", 0, 0, 0], ["Ag", "2d", 0, 0.5, 0.5], ["Bi", "4i", 0.0262, 0, 0.2835], ["Bi", "4i", 0.2407, 0, 0.6082], ["Bi", "4i", 0.2788, 0, 0.107], ["Se", "4i", 0.0738, 0, 0.8627], ["Se", "4i", 0.1359, 0, 0.4463], ["Se", "4i", 0.3408, 0, 0.7587], ["Se", "4i", 0.354, 0, 0.9651], ["Se", "4i", 0.4063, 0, 0.3569]], "relaxed_in": "r²SCAN+rVV10", "starting_structure": "a guess, made by putting other elements into another crystal's structure, and relaxing or resizing it with learned potentials"}, "ground_state": {"method": "r²SCAN+rVV10", "program": "dft", "energy_above_hull_meV_per_atom": 4, "magnetic_order": "none"}, "notes_on_the_results": {"notes": ["By Löwdin's projections, Bi1's p orbital along the axis of Vzz holds 0.78 electrons, and the two across it 0.77 each on average; Bi2's p orbital along the axis of Vzz holds 0.78 electrons, and the two across it 0.78 each on average; Bi3's p orbital along the axis of Vzz holds 0.83 electrons, and the two across it 0.76 each on average. These counts move charge from anions to cations, so they compare only between sites with like neighbours, and to about 0.03 electron. In our tests an imbalance of under 0.2 electron followed the gradient poorly."]}, "run_times": {"this_property": ["r²SCAN+rVV10 single point with electric field gradients (18 atoms, 90 k-points, 800 eV cutoff): 59 s on 16 vCPUs (AMD EPYC).", "r²SCAN+rVV10 single point (18 atoms, 90 k-points): 30 s on 16 vCPUs (AMD EPYC).", "Together these used 24 vCPU-minutes."]}}